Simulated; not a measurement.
{"formula": "LaScGe", "space_group": "I4/mmm", "property": "pair of antisites", "of": {"defect": "La and Sc on each other's sites", "charge": 0}, "method": {"name": "r²SCAN supercell, relaxed in a fixed cell", "program": "dft", "known_error": "It wasn't checked against measurement; in our tests larger cells changed it by up to 0.52 eV, and may change it by more where the two atoms aren't neighbours or leave their sites."}, "notes": ["Two nearby atoms of unlike elements, from among Ge, La and Sc, were exchanged in a ferromagnetic supercell of 54 atoms that repeats every 12.4 Å, and all atoms were relaxed in the fixed cell.", "The remaining notes are on the crystal's structure and ground state.", "r²SCAN can give a metal moments that are too large, or that the real one lacks, and can choose the wrong order."], "values": {"energy_to_exchange_two_nearby_atoms_eV": 1.65}, "structure": {"cell": {"a": 4.371, "c": 16.376}, "sites": [["La", "4e", 0, 0, 0.1771], ["Sc", "4c", 0, 0.5, 0], ["Ge", "4e", 0, 0, 0.382]], "relaxed_in": "r²SCAN", "starting_structure": "a calculated one from the Materials Project"}, "ground_state": {"method": "r²SCAN", "program": "dft", "energy_above_hull_meV_per_atom": 0, "magnetic_order": "ferromagnetic"}, "notes_on_the_results": {"notes": ["The cheapest pair is La–Sc (3.63 Å), whose exchange takes 1.65 eV.", "The mean distance to the atoms that were nearest to each site goes from 3.26 to 3.22 Å with Sc on La's site (5 Ge, which end at 3.06 to 3.41 Å) and from 3.00 to 3.10 Å with La on Sc's site (4 Sc and 4 Ge).", "The exchanged atoms' moments: Sc +0.5 μB, against +0.2 on its own site. Each is counted in a sphere whose size follows the atom's shortest bond, so part of a change can come from that. It changes the crystal's net moment by +0.18 μB.", "A learned potential (PET-OMat) gave DFT its first guesses, and found no other low minimum by pushing the atoms around this pair, leaving aside any in which it goes back. Also relaxed: Ge–La (3.24 Å), 3.79 eV higher. That comparison is only on the relaxation's coarser k-points. Further pairs were relaxed only with that potential, which puts Ge–Sc (2.92 Å) and Ge–La (3.35 Å) higher, though it can misrank them."]}, "run_times": {"this_property": ["The learned potential PET-OMat, relaxations of a supercell with an antisite pair (54 atoms, 4 defect positions): 43 s on 16 vCPUs (AMD EPYC).", "r²SCAN relaxation in a fixed cell, 3 runs (54 atoms, 16 k-points, spin-polarised): from 2.4 min (4 steps) to 5.1 min (9 steps) on 16 vCPUs (AMD EPYC), summing to 11 min.", "r²SCAN single point, 4 runs (spin-polarised): from 13 s (6 atoms, 1,125 k-points) to 9.7 min (54 atoms, 5×5×5 k-mesh) on 16 vCPUs (AMD EPYC), summing to 16 min.", "r²SCAN single point (6 atoms, 144 k-points, spin-polarised): 11 s on 4 vCPUs (AMD EPYC).", "Together these used 7.5 vCPU-hours.", "Its runs, timed or not, include those on the perfect crystal."]}}